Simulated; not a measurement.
{"material": "A free film of polar orthorhombic (Pca2₁) ZrO2 with (011) faces, 8 layers of cations thick, at -1.5% biaxial strain, bare", "series": ["A free film of polar orthorhombic (Pca2₁) ZrO2 with (011) faces, 8 layers of cations thick, bare. What changes is the strain.", "A free film of a compound in the phase polar orthorhombic (Pca2₁) with (011) faces, 8 layers of cations thick, at -1.5% biaxial strain, bare. What changes is the compound.", "A free film of ZrO2 with faces that come from the fluorite cube's {110}, 8 layers of cations thick, at -1.5% biaxial strain, bare. What changes is the phase and its face.", "A free film of polar orthorhombic (Pca2₁) ZrO2 with (011) faces, 8 layers of cations thick, at -1.5% biaxial strain. What changes is what cancels the polarisation's bound charge."], "method": "Plane-wave PAW DFT in VASP 6.6.1, with static nuclei and a 600 eV cutoff, on a neutral periodic film of Zr16O32 with 14 Å of vacuum and a dipole correction. It was cut from the crystal's r²SCAN+rVV10 structure (indexed on a cell of 5.273, 5.062 and 5.085 Å at 90.0°, 90.0° and 90.0°), with a face of 5.194 × 7.067 Å at 90.0°. Energies are on a 2×1 k-mesh that is shifted off Γ. Levels are on a 2×2 one with Γ, which can miss a band's edge, and so are HSE06's energies, as differences from r²SCAN+rVV10's. One-shot HSE06 is HSE06's energy and levels on r²SCAN+rVV10's orbitals, without self-consistency. There is no vibrational energy, substrate or electrode. The learned potential PET-MAD, with an electrostatic term of ours, relaxed 593 arrangements of a face on 1 cut between the layers of cations, with the inside held, and then 41 whole films. It also relaxed 6 starts made from the forms that like films take at another thickness or strain, in a smaller cell or in a like compound. This film comes from such a start. With steps from PET-MAD, r²SCAN+rVV10 relaxed 5 structures, and this is the lowest that keeps the phase. The others ended -0.47, -2.62, -2.62 and -2.62 eV from it. One that only DFT keeps may have little or no barrier against leaving its phase. No larger cell was searched, and no other phase unless this film or a like one fell into it. Every atom was free, with no symmetry. The other functionals' values are single points on that structure and on its crystal's. By our own marks, a film keeps its phase if at most a twentieth of its middle layers' bonds break, as few are new, and as vectors they lie within 0.35 Å of the crystal's on average. A bond that moves by over 1.2 Å counts as broken.", "known_errors": ["r²SCAN+rVV10's bare surface energies, as means over Wulff shapes, against 17 measured on oxides, nearly all by calorimetry on powders: 28% off on average (our mark is 25%), and 7 are too large in size; the changes between them are 79% off (mark 50%), and 37 of 49 go the right way. This missed our marks. The measurements disagree too: monoclinic ZrO2 has 3.45 J/m² by its heat of solution (Radha et al., 2009), and 1.93 by that of adsorbing water (Drazin and Castro, 2015).", "r²SCAN+rVV10's shifts of the outer atoms, against 18 from diffraction on TiO2, Al2O3, MgO and ZnO: 64% off on average (our mark is 40%), and 12 are too large in size; 16 of 18 have the right sign. This missed our marks.", "The crystals' ionisation energies in HSE06, one-shot or self-consistent, against 9 from photoemission on oxides and GaN: 7% off on average (our mark is 10%), and 3 are too large in size; the changes between them are 71% off (mark 50%), and 24 of 27 go the right way. This missed our marks.", "A search with twice the effort, from another seed, found a lower form, by over 0.02 J/m², in 0 of 40 bare films that keep their phase. The largest gain was 0.00 J/m², or 0% of their mean surface energy.", "The records give the forms so found, but a film with no such start may have missed as much.", "In PBEsol, Quantum ESPRESSO's energies for each area differ from VASP's by 1.1% on average, in 82 of our bare films.", "On average over the 319 of our bare ZrO2 films that had both, one-shot HSE06 differs from self-consistent HSE06 by 0.2% in the energy for each area, +0.05 eV (+0.6%) in the ionisation energy and +0.12 eV (+2.4%) in the gap."], "doubts": ["Some of these results are doubtful; see the notes after them."], "thickness_at_the_crystal's_density_nm": 1.45, "r²SCAN+rVV10_phase": "Of the 81 bonds that its middle has as cut, it has broken 0, and it has made 1 new. As vectors they lie 0.22 Å from the crystal's. The coordination there is 6.6. So it keeps its phase. It is only metastable, as another film that was found lies 2.62 eV a cell (164 meV per cation) lower in r²SCAN+rVV10, at the same lattice. Of the 81 bonds that that one's middle has as cut, it has broken 9, and it has made 9 new. As vectors they lie 0.64 Å from the crystal's. The coordination there is 6.5. So it has left its phase, as it was cut. Of the compound's crystals that we calculated, each turned and strained to fit, the nearest to its middle is tetragonal (P4₂/nmc), with the atoms a root-mean-square 0.22 Å off, and the next is cubic P-43m (the rhombohedral R3m phase before any strain), at 0.29 Å. That is no close fit.", "energies": {"about": "The film's energy over that of its crystal under the same strain, for the area of its two faces, so it's their mean.", "excess_energy_J_per_m2": {"r²SCAN+rVV10": 2.099, "r²SCAN": 1.844, "PBEsol": 1.742, "LDA": 2.001, "one-shot HSE06": 1.718, "HSE06": 1.716, "spread_as_percent_of_the_main_value": 18}, "the_compound's_usual_phase": "monoclinic (P2₁/c)", "the_film's_energy_over_that_phase's_crystal_meV_per_cation": {"r²SCAN+rVV10": 653.8, "r²SCAN": 601.1, "PBEsol": 561.9, "LDA": 607.4, "one-shot HSE06": 569.0, "HSE06": 568.9}, "its_own_crystal's_part_of_that_meV_per_cation": {"r²SCAN+rVV10": 52.6, "r²SCAN": 72.9, "PBEsol": 63.0, "LDA": 34.3, "one-shot HSE06": 76.9, "HSE06": 77.4}}, "r²SCAN+rVV10_stress": {"about": "The film's stress beyond its crystal's, as the mean of its two faces. It's positive where a face would shrink, and x is along the cell's first axis.", "excess_stress_N_per_m": {"xx": -1.08, "yy": 2.99, "xy": 1.47}, "the_crystal's_own_GPa": {"xx": -6.21, "yy": -5.15, "xy": 0.01}}, "r²SCAN+rVV10_polarisation": {"the_crystal's_bound_charge_by_formal_charges": "0.98 e on each face of the cell (43 μC/cm²), positive on the bottom", "cations'_mean_shift_against_the_anions_along_x_y_and_the_normal_A": {"in_the_crystal": [0.0, 0.2, -0.222], "in_the_film's_middle": [-0.019, 0.194, -0.081]}, "about_that_shift": "The film's is the crystal's, plus the mean change in each middle cation's offset from the centre of the 8 anions that are its nearest in the unstrained crystal.", "that_shift_in_the_middle_along_the_crystal's_as_percent_of_it": 64}, "levels_eV": {"the_top's_vacuum_over_the_bottom's": {"r²SCAN+rVV10": 1.77, "r²SCAN": 1.77, "PBEsol": 1.6, "LDA": 1.61, "HSE06": 1.95}, "about_the_edges": "Against the vacuum beside each face. The film's own edges are its last filled and first empty levels, wherever in the film they lie. The crystal's edges are those of the bulk, placed by the mean potential at the middle layers' cations, so they leave out surface states and confinement.", "the_film's_own_edges": {"r²SCAN+rVV10": {"top": {"ionisation_energy": 6.32, "electron_affinity": 3.61}, "bottom": {"ionisation_energy": 4.54, "electron_affinity": 1.84}, "gap": 2.71}, "one-shot HSE06": {"top": {"ionisation_energy": 7.07, "electron_affinity": 3.16}, "bottom": {"ionisation_energy": 5.29, "electron_affinity": 1.38}, "gap": 3.91}, "HSE06": {"top": {"ionisation_energy": 7.01, "electron_affinity": 3.4}, "bottom": {"ionisation_energy": 5.06, "electron_affinity": 1.44}, "gap": 3.62}}, "the_crystal's_edges": {"r²SCAN+rVV10": {"top": {"ionisation_energy": 7.42, "electron_affinity": 2.99}, "bottom": {"ionisation_energy": 5.64, "electron_affinity": 1.21}, "gap": 4.43}, "one-shot HSE06": {"top": {"ionisation_energy": 8.17, "electron_affinity": 2.52}, "bottom": {"ionisation_energy": 6.39, "electron_affinity": 0.74}, "gap": 5.65}, "HSE06": {"top": {"ionisation_energy": 8.22, "electron_affinity": 2.67}, "bottom": {"ionisation_energy": 6.27, "electron_affinity": 0.72}, "gap": 5.55}}}, "r²SCAN+rVV10_structure": {"about": "Coordinations are Hoppe's effective ones, with their weighted bond lengths. An anion's charge is Bader's, with its hydrogens'. A face's anions are those down to 1.2 Å under its outer layer of cations.", "space_group_within_0.05_A": "P1", "its_cut_leaves_two_like_faces": false, "the_crystal": {"coordination": 6.8, "bond_A": 2.138, "bader_charge_e": 2.68, "anions": ["4 O on 3 cations at 2.11 Å, -1.33 e", "4 O on 4 cations at 2.18 Å, -1.35 e"]}, "layers_of_cations_from_the_top": {"coordination": [5.3, 6.3, 6.6, 6.4, 6.6, 6.6, 6.3, 4.6], "bond_A": [2.086, 2.127, 2.128, 2.123, 2.131, 2.128, 2.121, 2.041], "bader_charge_e": [2.62, 2.66, 2.68, 2.68, 2.68, 2.68, 2.65, 2.58]}, "spacings_between_them_A": [1.545, 1.996, 1.739, 1.895, 1.809, 1.792, 1.786], "their_changes_from_the_crystal's_percent": [-15.0, 9.7, -4.4, 4.2, -0.5, -1.5, -1.8], "each_face's_anions_and_any_foreign_ones_inside": {"top": ["2 O on 2 cations at 2.01 Å, -1.25 e", "2 O on 3 cations at 2.13 Å, -1.31 e"], "bottom": ["2 O on 2 cations at 2.01 Å, -1.27 e", "2 O on 3 cations at 2.15 Å, -1.34 e"]}, "cell_A": [[5.194, 0.0, 0.0], [0.0, 7.067, 0.0], [0.0, 0.0, 28.2]], "fractional_positions": {"O": "0.4148 0.0030 0.7513; 0.2840 0.5193 0.7331; 0.8794 0.8978 0.7267; 0.7599 0.4775 0.7260; 0.1586 0.2362 0.6813; 0.2565 0.7720 0.6668; 0.6503 0.1745 0.6654; 0.7398 0.7239 0.6559; 0.3590 0.4857 0.6163; 0.8702 0.4243 0.6027; 0.2839 0.0178 0.6001; 0.7856 0.9795 0.5935; 0.1570 0.7361 0.5515; 0.2425 0.2695 0.5355; 0.6479 0.6737 0.5352; 0.7411 0.2308 0.5293; 0.3760 0.9855 0.4878; 0.8861 0.9185 0.4707; 0.2875 0.5192 0.4698; 0.7951 0.4819 0.4643; 0.1978 0.2319 0.4136; 0.6747 0.1734 0.4123; 0.2614 0.7835 0.4062; 0.7585 0.7281 0.3948; 0.3796 0.5009 0.3627; 0.8939 0.3919 0.3450; 0.7551 0.9973 0.3353; 0.2531 0.0078 0.3330; 0.1887 0.6895 0.2853; 0.5510 0.3352 0.2810; 0.7099 0.7222 0.2747; 0.0168 0.1892 0.2487", "Zr": "0.4751 0.2598 0.7251; 0.5380 0.7536 0.7226; 0.0305 0.5145 0.6742; 0.9773 0.9886 0.6640; 0.4848 0.7581 0.5997; 0.5397 0.2489 0.5969; 0.0405 0.0093 0.5374; 0.9805 0.4958 0.5359; 0.4904 0.2625 0.4735; 0.5510 0.7478 0.4654; 0.0498 0.5195 0.4083; 0.9832 0.9953 0.4023; 0.5014 0.2425 0.3481; 0.4790 0.7545 0.3354; 0.9843 0.9385 0.2799; 0.9017 0.4419 0.2770"}}, "notes_on_the_results": {"doubts": ["By formal charges, the crystal's polarisation and any moved ions leave over 11 μC/cm² on each face. So its energy and stress include those of the field and the changed polarisation throughout it, and aren't its faces' own.", "Any faces with which it leaves its phase are passed over, so its faces needn't be those that it has at other thicknesses.", "No barrier towards the lower film was calculated, so this one may only rest on a shoulder on the way there."]}, "run_times": ["a crystal's r²SCAN+rVV10 relaxation in VASP, with steps from PET-MAD, 11 runs (12 to 24 atoms): 274 to 1,537 s each on 16 vCPUs (AMD EPYC, Intel Xeon).", "a search of the faces with the learned potential PET-MAD, 2 runs (48 atoms): 397 to 644 s each on 16 vCPUs (AMD EPYC, Intel Xeon).", "a film's r²SCAN+rVV10 relaxation in VASP, with steps from PET-MAD, 7 runs (48 atoms): 527 to 2,218 s each on 16 vCPUs (AMD EPYC, Intel Xeon).", "relaxations with the learned potential PET-MAD (48 atoms): 103 s on 8 vCPUs (AMD EPYC).", "a film's single points in VASP, in r²SCAN+rVV10, r²SCAN, PBEsol and the LDA, with Bader's charges by critic2 (48 atoms): 773 s on 16 vCPUs (AMD EPYC).", "a film's one-shot HSE06 single point in VASP, after one in r²SCAN+rVV10 (48 atoms): 752 s on 16 vCPUs (Intel Xeon).", "a film's HSE06 single point in VASP, after one in r²SCAN+rVV10 (48 atoms): 4,881 s on 32 vCPUs (AMD EPYC).", "a crystal's single points in VASP, in r²SCAN+rVV10, r²SCAN, PBEsol and the LDA, with Bader's charges by critic2, 2 runs (12 atoms): 174 to 235 s each on 8 vCPUs (AMD EPYC).", "a crystal's one-shot HSE06 single point in VASP, after one in r²SCAN+rVV10, 4 runs (12 atoms): 171 to 229 s each on 8 vCPUs (AMD EPYC).", "a crystal's HSE06 single point in VASP, after one in r²SCAN+rVV10, 4 runs (12 atoms): 797 to 1,197 s each on 32 vCPUs (AMD EPYC).", "a crystal's single points in VASP, in r²SCAN+rVV10, r²SCAN, PBEsol and the LDA, with Bader's charges by critic2, 2 runs (12 atoms): 179 to 240 s each on 16 vCPUs (AMD EPYC).", "a crystal's r²SCAN+rVV10 relaxation in VASP, with steps from PET-MAD, 2 runs (12 atoms): 330 to 446 s each on 8 vCPUs (Intel Xeon)."]}